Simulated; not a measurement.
{"formula": "GeSb2Te4", "space_group": "R3m", "property": "phonon spectrum", "method": {"name": "harmonic phonons by finite displacements in r²SCAN+rVV10", "program": "The DFT code for the forces and phonopy 4.13 for the interpolation, with our own scripts for the force constants and sums", "known_error": "In our tests of r²SCAN on insulators without moments, the highest optical frequency at Γ, without any longitudinal shift, was typically 1.3% from the measured one (91 crystals) and the entropy at 298 K 1.2% (62), with nine in ten within about 6 and 4%, but one soft polar mode was 30% too low."}, "notes": ["The force constants are from frozen waves at 8 distinct wavevectors, on a superlattice that is at least 16 Å across.", "The LO–TO splitting is from Born charges and ε∞ found by perturbation theory with r²SCAN.", "The sums over the modes are given whether or not the crystal survives to each temperature, and leave out anharmonicity and thermal expansion.", "An instability between the calculated wavevectors could be missed, as could a weak one to a uniform strain.", "The Debye temperature is that of a Debye spectrum with the same mean frequency, and can lie far from the usual one, which rests on the sound waves.", "The dispersion's lines are in the reciprocal axes of the conventional cell, and run from Γ up to the wave that doubles the primitive cell. A point with * is interpolated, which is least sure for the lowest branches, and can make a real mode imaginary. At ζ = 0 the longitudinal modes have their shift for that direction.", "Wavevectors q are in the reciprocal axes of the conventional cell.", "The values leave out spin–orbit coupling.", "The remaining notes are on the crystal's structure and ground state.", "Without spin–orbit coupling, a narrow gap in r²SCAN+rVV10 of a compound of Sb, Te, Hg or Tl can be too wide as well as too narrow.", "With spin–orbit coupling a gap in r²SCAN+rVV10 is usually too narrow, so it needn't be nearer the real one than the gap without."], "caution": "The crystal's structure or ground state is in some doubt; see the notes after the results.", "structure": {"cell": {"a": 4.223, "c": 42.779}, "sites": [["Ge", "3a", 0, 0, 0], ["Sb", "3a", 0, 0, 0.2422], ["Sb", "3a", 0, 0, 0.4816], ["Te", "3a", 0, 0, 0.1081], ["Te", "3a", 0, 0, 0.3663], ["Te", "3a", 0, 0, 0.6164], ["Te", "3a", 0, 0, 0.8624]], "relaxed_in": "r²SCAN+rVV10", "starting_structure": "a calculated one from the Materials Project"}, "values": {"has_imaginary_modes": false, "highest_frequency_cm-1": 186, "optical_frequencies_at_gamma_cm-1": [36, 36, 48, 48, 53, 69, 84, 84, 101, 101, 110, 110, 116, 140, 140, 162, 176, 186], "frequencies_at_zone_boundary_cm-1": {"q = (0, 0, 3/2)": [12, 12, 23, 32, 32, 42, 49, 49, 74, 83, 83, 101, 101, 111, 111, 118, 140, 140, 168, 176, 186], "q = (0, 1/2, 1)": [31, 49, 56, 62, 65, 66, 68, 78, 82, 86, 92, 101, 102, 106, 110, 114, 124, 132, 135, 157, 171], "q = (1/2, 0, 1/2)": [32, 49, 57, 60, 65, 66, 69, 79, 81, 86, 92, 101, 102, 107, 110, 114, 124, 131, 136, 157, 171]}, "dispersion_cm-1": {"(ζ, 0, 0)": {"ζ = 0": [0, 0, 0, 36, 37, 48, 50, 53, 69, 84, 100, 101, 110, 110, 116, 127, 140, 147, 162, 176, 186], "ζ = 3/8*": [42, 46, 53, 55, 59, 61, 69, 75, 80, 85, 92, 99, 99, 107, 110, 117, 126, 128, 143, 157, 171], "ζ = 3/4": [36, 38, 44, 46, 52, 56, 64, 66, 73, 83, 86, 99, 101, 108, 114, 127, 131, 139, 153, 156, 171], "ζ = 9/8*": [23, 24, 33, 38, 44, 50, 51, 59, 69, 87, 94, 99, 103, 108, 120, 130, 137, 143, 159, 168, 180], "ζ = 3/2": [31, 49, 56, 62, 65, 66, 68, 78, 82, 86, 92, 101, 102, 106, 110, 114, 124, 132, 135, 157, 171]}, "(ζ, ζ, 0)": {"ζ = 0": [0, 0, 0, 36, 37, 48, 50, 53, 69, 84, 100, 101, 110, 110, 116, 127, 140, 147, 162, 176, 186], "ζ = 1/6*": [38, 45, 47, 50, 55, 61, 63, 66, 73, 82, 93, 99, 102, 106, 113, 126, 129, 140, 146, 155, 164], "ζ = 1/4": [42, 49, 58, 63, 68, 69, 71, 75, 78, 81, 90, 101, 107, 109, 112, 115, 126, 134, 141, 147, 156], "ζ = 1/3*": [47, 52, 67, 67, 70, 71, 75, 75, 80, 83, 87, 95, 107, 112, 112, 114, 131, 137, 138, 143, 151], "ζ = 1/2": [31, 49, 56, 62, 65, 66, 68, 78, 82, 86, 92, 101, 102, 106, 110, 114, 124, 132, 135, 157, 171]}, "(0, 0, ζ)": {"ζ = 0": [0, 0, 0, 36, 36, 48, 48, 53, 69, 84, 84, 101, 101, 110, 110, 118, 140, 140, 168, 176, 186], "ζ = 3/8*": [4, 4, 8, 35, 35, 48, 48, 52, 70, 84, 84, 101, 101, 110, 110, 118, 140, 140, 168, 176, 186], "ζ = 3/4*": [8, 8, 15, 34, 34, 48, 48, 48, 72, 83, 83, 101, 101, 111, 111, 118, 140, 140, 168, 176, 186], "ζ = 9/8*": [11, 11, 21, 33, 33, 44, 49, 49, 73, 83, 83, 101, 101, 111, 111, 118, 140, 140, 168, 176, 186], "ζ = 3/2": [12, 12, 23, 32, 32, 42, 49, 49, 74, 83, 83, 101, 101, 111, 111, 118, 140, 140, 168, 176, 186]}}, "density_of_states": {"bin_width_cm-1": 10, "percent_of_modes": [0, 0, 1, 4, 8, 9, 13, 7, 7, 7, 11, 7, 5, 6, 4, 5, 3, 2, 0]}, "mean_frequency_cm-1": 94, "mean_frequency_by_element_cm-1": {"Ge": 117, "Sb": 90, "Te": 90}, "debye_temperature_of_the_mean_frequency_K": 180, "widest_gap_cm-1": 0, "zero_point_energy_meV_per_atom": 17.4, "vibrational_free_energy_meV_per_atom": {"50 K": 16, "100 K": 8, "200 K": -24, "298 K": -67, "600 K": -245, "1000 K": -541}, "vibrational_entropy_J_per_K_mol_atoms": {"50 K": 9.2, "100 K": 21.8, "200 K": 37.6, "298 K": 47.3, "600 K": 64.5, "1000 K": 77.2}, "isochoric_heat_capacity_J_per_K_mol_atoms": {"50 K": 14.4, "100 K": 21.2, "200 K": 23.9, "298 K": 24.5, "600 K": 24.8, "1000 K": 24.9}, "isochoric_specific_heat_at_298_K_J_per_g_K": 0.207, "mean_on_site_force_constant_N_per_m": {"Ge": 66, "Sb": 70, "Te": 69}, "rms_displacement_along_one_axis_at_298_K_Å": {"Ge": 0.123, "Sb": 0.124, "Te": 0.111}, "rms_displacement_along_one_axis_at_0_K_Å": {"Ge": 0.05, "Sb": 0.044, "Te": 0.042}, "rms_displacement_by_axis_at_298_K_Å": {"Ge": {"c": 0.123, "perpendicular to c": 0.122}, "Sb": {"c": 0.143, "perpendicular to c": 0.114}, "Te": {"c": 0.112, "perpendicular to c": 0.11}}}, "measured": ["Measured on GeSb2Te4 (trigonal layered septuple-layer structure with Ge/Sb site disorder, R-3m): Debye temperature 164 K (single crystal, calorimetric, low-temperature heat capacity fit).", "Measured on GeSb2Te4 (alloy, R-3m): highest zone-centre phonon 172.5 cm⁻¹ (film, Raman scattering at 633 nm).", "Measured on GeSb2Te4 (layered tetradymite-like, R-3m): standard entropy 308.25 J/(mol K) (298 K, silver-saturated, extrapolated from 455-505 K, EMF of galvanic cells)."], "ground_state": {"method": "r²SCAN+rVV10", "program": "dft", "energy_above_hull_meV_per_atom": 17, "magnetic_order": "none"}, "notes_on_the_results": {"notes": ["The optical frequencies at Γ are without the shift of the longitudinal modes, which takes none above the highest.", "The zone's boundary is listed only where a wave doubles the cell. The softest mode there has 61% of its kinetic energy on Te and 33% on Sb, and moves the atoms mostly perpendicular to c.", "The spectrum has no gap wider than 6 cm⁻¹.", "The remaining notes are on the crystal's structure and ground state.", "The crystal's relaxation moved far from the starting structure.", "Another structure of this formula, one from Alexandria in space group R-3m, lies 9 meV per atom below the crystal."]}, "run_times": {"this_property": ["r²SCAN+rVV10 single point (7 atoms, 512 k-points): 44 s on 4 vCPUs (AMD EPYC).", "r²SCAN+rVV10 single point, 99 runs: from 21 s (7 atoms, 512 k-points) to 3.7 min (28 atoms, 128 k-points) on 16 vCPUs, summing to 2.6 h.", "r²SCAN DFPT permittivity and Born charges with their ground state (7 atoms, 196 k-points, 3,136-point k-mesh for the density and further k-points of its own for the field's response): 3.6 min on 16 vCPUs (AMD EPYC).", "phonopy, phonon spectrum and thermal properties from given force constants (7 atoms): 2 s on 4 vCPUs (Intel Xeon).", "phonopy, phonon density of states from given force constants (7 atoms): 2 s on 4 vCPUs (Intel Xeon).", "phonopy, phonon dispersion from given force constants (7 atoms): 2 s on 4 vCPUs (Intel Xeon).", "Together these used 43 vCPU-hours."]}}